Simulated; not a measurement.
{"formula": "LaOsSi3", "space_group": "I4mm", "property": "plasma frequency and Fermi velocity", "method": {"name": "r²SCAN", "program": "The DFT code and BoltzTraP2 26.3.1", "known_error": "In our tests on 28 metals, its plasma frequencies missed the measured ones by 13% in the median and were mostly too high, most of all in the magnets Fe and FeSn, at 1.7 and 2.6 times the measured."}, "notes": ["BoltzTraP2 interpolated the bands from 210 irreducible k-points. The sums over the Fermi surface are at 300 K, without spin–orbit coupling. The plasma frequency is Drude's, unscreened. All electrons are taken to have one mean free path λ, which isn't calculated. Correlations that make electrons heavier are left out."], "values": {"plasma_frequency_eV": 4.14, "rms_fermi_velocity_1e5_m_per_s": 5.6, "resistivity_times_mean_free_path_1e-16_ohm_m2": 17.6, "lowest_plasma_frequency_eV": 3.66, "highest_plasma_frequency_eV": 4.98, "resistivity_times_mean_free_path_along_best_axis_1e-16_ohm_m2": 12.3, "resistivity_times_mean_free_path_along_worst_axis_1e-16_ohm_m2": 22.3}, "structure": {"cell": {"a": 4.284, "c": 9.995}, "sites": [["La", "2a", 0, 0, 0], ["Os", "2a", 0, 0, 0.3427], ["Si", "2a", 0, 0, 0.5785], ["Si", "4b", 0, 0.5, 0.2379]], "relaxed_in": "r²SCAN", "starting_structure": "a calculated one from the Materials Project"}, "ground_state": {"method": "r²SCAN", "program": "dft", "energy_above_hull_meV_per_atom": 3, "magnetic_order": "none"}, "notes_on_the_results": {"notes": ["The plasma frequency is 3.66 eV in the ab plane and 4.98 along c, with a root mean square of 4.14. On their own k-mesh, these sums have 0.38 states per eV and atom at the Fermi level.", "The resistivity times λ is 22.3 × 10⁻¹⁶ Ω m² in the ab plane and 12.3 along c, with a harmonic mean of 17.6."]}, "run_times": {"this_property": ["r²SCAN single point with band energies, 3 runs (5 atoms, 512 k-points): from 11 s (bands at 89 k-points) to 22 s (bands at 320 k-points) on 4 vCPUs (AMD EPYC), summing to 51 s.", "BoltzTraP2, band interpolation and Boltzmann transport, 2 runs (5 atoms): 8 s (3 bands, 89 irreducible k-points) and 9 s (4 bands, 210 irreducible k-points) on 4 vCPUs (AMD EPYC).", "Together these used 4.5 vCPU-minutes."]}}